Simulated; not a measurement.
{"formula": "MnF2", "space_group": "Pa-3", "property": "a calculation that gave no result", "of": {"calculation": "magnetocrystalline anisotropy", "settings": {"functional": "r2SCAN", "self-consistent": false}}, "method": {"name": "magnetocrystalline anisotropy, for the crystal as relaxed in r²SCAN+U (U = 1.7 eV on Mn)", "program": "dft"}, "notes": ["The remaining notes are on the crystal's structure and ground state.", "In our tests on five chlorides and bromides, the gap in r²SCAN with a U was up to 1.5 eV too narrow. We have tested no fluoride, whose gap may be several eV too narrow.", "r²SCAN+U can choose the wrong magnetic order, or give one to a crystal that really has none."], "caution": "The crystal's structure or ground state is in some doubt; see the notes after the results.", "structure": {"cell": {"a": 5.245}, "sites": [["Mn", "4a", 0, 0, 0], ["F", "8c", 0.3363, 0.3363, 0.3363]], "relaxed_in": "r²SCAN+U (U = 1.7 eV on Mn)", "starting_structure": "a calculated one from the Alexandria database"}, "ground_state": {"method": "r²SCAN+U", "program": "dft", "energy_above_hull_meV_per_atom": 8, "magnetic_order": "antiferromagnetic"}, "notes_on_the_results": {"notes": ["The anisotropy is not settled, since the spins' response to spin–orbit coupling comes out unstable. An unstable response may be the method's fault, or the calculated collinear order may be no minimum.", "The remaining notes are on the crystal's structure and ground state.", "The crystal lies 8 meV per atom above another structure of this formula, a measured one (COD 9007535) in space group P4_2/mnm."]}, "run_times": {"this_calculation": ["r²SCAN single point with force-theorem magnetic anisotropy, stopped by an error, 3 runs (12 atoms, 54 k-points, spin-polarised): 16 to 22 s each on 16 vCPUs (Intel Xeon), summing to 56 s."]}}